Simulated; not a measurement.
{"formula": "La2TiIr4Ge3", "space_group": "P-4m2", "property": "electric field gradients and quadrupole couplings", "method": {"name": "r²SCAN", "program": "dft", "known_error": "These runs use's own PAW data, which differ from the ground state's."}, "notes": ["The gradients are for atoms at rest. Vzz is the tensor's principal value of largest size. A coupling is the size of eQVzz/h, for the isotope's tabulated quadrupole moment Q (Stone, IAEA, INDC(NDS)-0833, 2021). A site's number counts its element's sites in the structure's order.", "Spin–orbit coupling is left out, which can move the gradients at and beside Ir. In our tests it moved some heavy elements' by next to nothing, and Bi's in Bi₂Se₃ by over half."], "caution": "Some of these results are doubtful; see the notes after them.", "structure": {"cell": {"a": 4.194, "c": 10.692}, "sites": [["La", "2g", 0, 0.5, 0.2542], ["Ti", "1a", 0, 0, 0], ["Ir", "1c", 0.5, 0.5, 0.5], ["Ir", "1d", 0, 0, 0.5], ["Ir", "2g", 0, 0.5, 0.8619], ["Ge", "1b", 0.5, 0.5, 0], ["Ge", "2g", 0, 0.5, 0.6258]], "relaxed_in": "r²SCAN", "starting_structure": "a calculated one from the Alexandria database"}, "values": {"sites": {"La": {"Vzz_1e21_V_per_m2": 5.11, "asymmetry": 0.89, "isotope": "139La", "quadrupole_coupling_size_MHz": 25.5, "highest_NQR_line_MHz": 4.99}, "Ti": {"Vzz_1e21_V_per_m2": 1.61, "asymmetry": 0.0, "isotope": "49Ti", "quadrupole_coupling_size_MHz": 9.62, "highest_NQR_line_MHz": 2.06}, "Ir1": {"Vzz_1e21_V_per_m2": 12.2, "asymmetry": 0.0, "Vzz_axis": "along c", "isotope": "191Ir", "quadrupole_coupling_size_MHz": 241, "highest_NQR_line_MHz": 120}, "Ir2": {"Vzz_1e21_V_per_m2": 8.71, "asymmetry": 0.0, "Vzz_axis": "along c", "isotope": "191Ir", "quadrupole_coupling_size_MHz": 172, "highest_NQR_line_MHz": 86.0}, "Ir3": {"Vzz_1e21_V_per_m2": 40.3, "asymmetry": 0.22, "Vzz_axis": "at right angles to c", "isotope": "191Ir", "quadrupole_coupling_size_MHz": 796, "highest_NQR_line_MHz": 401}, "Ge1": {"Vzz_1e21_V_per_m2": -1.15, "asymmetry": 0.0, "isotope": "73Ge", "quadrupole_coupling_size_MHz": 5.45, "highest_NQR_line_MHz": 0.909}, "Ge2": {"Vzz_1e21_V_per_m2": -4.3, "asymmetry": 0.2, "isotope": "73Ge", "quadrupole_coupling_size_MHz": 20.4, "highest_NQR_line_MHz": 3.38}}}, "ground_state": {"method": "r²SCAN", "program": "dft", "energy_above_hull_meV_per_atom": 8, "magnetic_order": "none"}, "notes_on_the_results": {"notes": ["By Löwdin's projections in the DFT code, Ir1's d orbitals hold 8.08 electrons, and dxy + dx²−y² − (dxz + dyz)/2 − dz² is −0.19, with z along the axis of Vzz; Ir2's d orbitals hold 8.06 electrons, and dxy + dx²−y² − (dxz + dyz)/2 − dz² is −0.16, with z along the axis of Vzz; Ir3's d orbitals hold 8.10 electrons, and dxy + dx²−y² − (dxz + dyz)/2 − dz² is −0.01, with z along the axis of Vzz. These counts move charge from anions to cations, so they compare only between sites with like neighbours, and to about 0.03 electron. A positive imbalance makes Vzz more positive, but uneven p orbitals, which aren't counted, often outweigh it.", "The gradient at Ir1, Ir2 and Ir3 is less sure than the known error says.", "At La, Ti, Ge1 and Ge2, a coarser mesh of k-points may change the gradient by up to a quarter, or by 0.04 × 10²¹ V/m² where it is small.", "Where the asymmetry is near 1, Vzz's sign and axis say little."]}, "run_times": {"this_property": ["r²SCAN single point with electric field gradients (10 atoms, 2,250 k-points): 3.1 min on 4 vCPUs (Intel Xeon).", "r²SCAN single point with electric field gradients on a coarser k-mesh as a check (10 atoms, 968 k-points): 1.9 min on 4 vCPUs (Intel Xeon).", "r²SCAN single point (10 atoms, 486 k-points): 52 s on 4 vCPUs (AMD EPYC).", "Together these used 23 vCPU-minutes."]}}